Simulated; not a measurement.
{"formula": "NaPuO(PO4)", "space_group": "C2/c", "property": "refractive index and optical absorption", "method": {"name": "r²SCAN by independent particles, moved to HSE06's gap, without excitons, local fields, phonons or spin–orbit coupling", "program": "dft", "known_error": "We have no test on magnets, and in our tests on 54 other crystals with direct gaps over 1.2 eV, it missed the refractive index measured below the gap by 3% on average."}, "notes": ["Spin–orbit coupling, which is left out, splits a partly filled f shell, and may change the gap and this spectrum markedly.", "The onsets share the error of HSE06's gap. We have no test on such magnets, and in our tests on four magnetic dioxides of actinides HSE06 missed the measured gap by 0.3 eV on average.", "Coordinates of k are in the reciprocal axes of the conventional cell.", "The remaining notes are on the crystal's structure and ground state.", "A partly filled 5f shell has several states in r²SCAN, and a calculation can end in one that is up to 0.1 eV per atom above the lowest, with another gap and another ranking of the magnetic orders.", "r²SCAN puts the filled 5f levels of plutonium too high and the empty ones too low, so the real gap may be much wider than r²SCAN's, as it was by 1.5 to 2 eV in our tests of three dioxides.", "With spin–orbit coupling a gap in r²SCAN is usually too narrow, so it needn't be nearer the real one than the gap without.", "r²SCAN can choose the wrong magnetic order, or give one to a crystal that really has none."], "caution": "Some of these results are doubtful; see the notes after them.", "values": {"refractive_index_at_long_wavelengths": 1.8, "electronic_permittivity": 3.22, "refractive_index_at_589_nm": 1.86, "refractive_index_at_589_nm_by_polarisation": {"perpendicular to the bc plane": 1.69, "along b": 1.73, "along c": 2.12}, "birefringence_at_long_wavelengths": 0.325, "birefringence_at_589_nm": 0.426, "abbe_number": 14, "onset_of_direct_absorption_at_1_per_μm_eV": 3.19, "onset_above_band_gap_eV": 0.4, "onset_of_direct_absorption_at_10_per_μm_eV": 3.33, "direct_absorption_at_589_nm_per_μm": 0, "efficiency_of_an_ideal_solar_cell_0.5_μm_thick_by_direct_absorption_percent": 2.6}, "structure": {"cell": {"a": 7.295, "b": 9.036, "c": 7.747, "beta": 115.03}, "sites": [["Na", "4e", 0, 0.3374, 0.25], ["Pu", "4a", 0, 0, 0], ["P", "4e", 0, 0.6703, 0.25], ["O", "4e", 0, 0.087, 0.25], ["O", "8f", 0.0855, 0.2313, 0.638], ["O", "8f", 0.1658, 0.4327, 0.8886]], "relaxed_in": "r²SCAN", "starting_structure": "a calculated one from the Alexandria database"}, "ground_state": {"method": "r²SCAN", "program": "dft", "energy_above_hull_meV_per_atom": 30, "magnetic_order": "ferromagnetic", "kind_of_order_is_decided_in_this_method": false}, "notes_on_the_results": {"notes": ["Every transition is moved up by 1.92 eV, which makes the least direct gap 2.84 eV, as in HSE06. The band gap in HSE06 is 2.79 eV, and without phonons nothing is absorbed between the two.", "The transition across r²SCAN's least direct gap, at the zone-boundary point k = (0.5, 0.5, 0), is forbidden or nearly so: its Kane energy 2|p|²/m is under 0.01 eV. No transition at that point up to 3.0 eV higher has a mean Kane energy of 1 eV.", "Direct absorption that is under 1 per μm, but can still matter in a thick piece, begins at the least direct gap of 2.84 eV.", "Some polarisation reaches 1 per μm at 3.17 eV, and at 3.47 eV all of them do, a spread of 0.30 eV. The first polarisation lies at 3° from c and the last perpendicular to the bc plane, 86° apart.", "Up to 10 eV, the mean ε₂, smoothed by 0.1 eV, has peaks of 2.0 at 3.5 eV and 2.9 at 7.5 eV.", "Sunlight (AM1.5G) offers 3.2 mA/cm² above the band gap of 2.79 eV, of which a film 500 nm thick on a mirror, with no reflection at its front, absorbs 1.1 by direct transitions. With only the radiative loss of a perfect absorber with that gap, a film's efficiency would be 2.6%. That is as uncertain as the absorption near the edge.", "The shift exceeds the gap that it corrects, so the strength of the absorption near the edge is uncertain. Where that absorption is strong, the index is uncertain too, even at long wavelengths. In a magnet one shift for all transitions is crude, and those within an ion's own shell, which colour many such crystals, are missing. Local fields, which are strong in a molecule or a molecular ion, would lower the index most along its bonds, and can halve the birefringence. With Pu, spin–orbit coupling could lower the edge by anything from almost nothing to about 1.2 eV, and no value from this spectrum is corrected for that. If p, d or f levels of Pu form a band edge, spin–orbit coupling mixes them, which can brighten a weak or forbidden transition, though not one that parity forbids, and can shrink the spread between polarisations. r²SCAN misplaces the f levels of Pu, so the transitions from or to them are unreliable.", "The remaining notes are on the crystal's structure and ground state.", "The ground state's moments on plutonium are the spins alone, without the orbital moments that spin–orbit coupling brings. The real moments on plutonium, and their order, may be quite different, or they may vanish.", "The magnetic order is undecided, since the lowest states are too close to rank with confidence."]}, "run_times": {"this_property": ["HSE06 single point with band energies, 2 runs (16 atoms, 45 k-points, bands at 7 k-points, spin-polarised): 7.5 to 8.9 min each on 16 vCPUs (Intel Xeon).", "PBEsol+U single point, 2 runs (16 atoms, 12 k-points, spin-polarised): 17 to 19 s each on 4 vCPUs (Intel Xeon).", "PBEsol+U search for the lowest filling of the orbitals (16 atoms, 12 k-points, spin-polarised, light settings): 43 s on 4 vCPUs (Intel Xeon).", "r²SCAN single point with independent-particle optics, 2 runs (16 atoms, 192 k-points, spin-polarised): 2.2 min (1 k-point for the optics, 46 empty bands) and 5.7 min (74 empty bands, k·p interpolation between the k-points) on 16 vCPUs.", "Together these used 6.6 vCPU-hours."]}}